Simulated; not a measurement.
{"formula": "TiRhSn", "space_group": "Cm", "property": "orbital make-up of the electronic states", "method": {"name": "r²SCAN, with Löwdin's projections of the states", "program": "our DFT code", "known_error": "In our tests on 61 crystals, our DFT code and VASP agreed within 0.05 eV on a centre and 1 point on a share nine times in ten, but another choice of orbitals often changes a share by 10 to 60% of itself, and typically moves a centre by 0.1 eV, or by 0.3 for an early metal's d and 0.7 for a metal's p."}, "notes": ["Our DFT code projects the states on free atoms' orbitals, made orthogonal by Löwdin's method, and our own script averages over energy, so counts and shares are approximate.", "A shell's centre is the mean energy of the middle 80% of its filled states, over all its element's atoms, and its marks are the means around their 10% and 90% points. Its count includes its share of the bonds, so a formally empty shell has one too.", "Energies are from the valence-band top, and states are counted down to −12 eV, or −17 for Ti 3d, Sn 5s and Sn 5p. A shell may have gaps between its marks, so its centre is a mean and needn't be a level. Weight in a distant band can pull a mark far out, and the centre too.", "The shares of the highest filled and the lowest empty state are means over any states that are degenerate with them. Those within 0.3 eV can differ, since a flatter band nearby can outweigh that state.", "The rest of the states lies in shells that aren't named, such as most elements' outer s, or in no orbital, as between the atoms. Most metals' empty p shells aren't projected on, so their neighbours' counts and shares take in part of that weight.", "These states are calculated without spin–orbit coupling, which would split Sn 5p.", "The remaining notes are on the crystal's structure and ground state.", "In an intermetallic compound, boride, carbide or silicide of a transition metal, the gap in r²SCAN can be too wide as well as too narrow."], "caution": "The crystal's structure or ground state is in some doubt; see the notes after the results.", "values": {"filled_shells": {"Ti 3d": {"electrons_per_atom": 2.8, "centre_eV": -1.93, "lower_mark_eV": -4.6, "upper_mark_eV": -0.5}, "Rh 4d": {"electrons_per_atom": 8.4, "centre_eV": -3.06, "lower_mark_eV": -4.4, "upper_mark_eV": -1.7}, "Sn 5s": {"electrons_per_atom": 1.4, "centre_eV": -8.02, "lower_mark_eV": -9.2, "upper_mark_eV": -3.6}, "Sn 5p": {"electrons_per_atom": 3.0, "centre_eV": -3.1, "lower_mark_eV": -5.1, "upper_mark_eV": -0.7}}, "shares_within_0.3_eV_of_the_valence_band_top_percent": {"Ti 3d": 57, "Sn 5p": 20, "Rh 4d": 18, "Sn 5s": 1, "the rest": 5}, "shares_within_0.3_eV_of_the_conduction_band_bottom_percent": {"Ti 3d": 59, "Rh 4d": 24, "Sn 5p": 13, "Sn 5s": 1, "the rest": 2}, "shares_of_the_highest_filled_state_percent": {"Ti 3d": 73, "Sn 5p": 14, "Rh 4d": 10, "the rest": 3}, "shares_of_the_lowest_empty_state_percent": {"Ti 3d": 45, "Rh 4d": 33, "Sn 5p": 19, "Sn 5s": 1, "the rest": 2}}, "structure": {"cell": {"a": 7.623, "b": 4.558, "c": 7.379, "beta": 120.02}, "sites": [["Ti", "2a", 0, 0, 0], ["Ti", "2a", 0.0903, 0, 0.5103], ["Rh", "2a", 0.2863, 0, 0.9127], ["Rh", "2a", 0.3385, 0, 0.3526], ["Sn", "2a", 0.5549, 0, 0.7695], ["Sn", "2a", 0.6439, 0, 0.2819]], "relaxed_in": "r²SCAN", "starting_structure": "a calculated one from the Alexandria database"}, "ground_state": {"method": "r²SCAN", "program": "our DFT code", "energy_above_hull_meV_per_atom": 9, "magnetic_order": "none"}, "notes_on_the_results": {"notes": ["The remaining notes are on the crystal's structure and ground state.", "Learned potentials relaxed some other structures of this formula and put them higher, and DFT didn't calculate them, so one may still be lower."]}, "run_times": {"this_property": ["Our DFT code, r²SCAN single point with density of states (6 atoms, 8×8×8 k-mesh, 15×15×15 k-mesh for the density of states): 34 s on 16 vCPUs (AMD EPYC)."]}}